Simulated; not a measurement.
{"formula": "Nb6Mo5Rh", "space_group": "Immm", "property": "orbital make-up of the electronic states", "method": {"name": "r²SCAN, with Löwdin's projections of the states", "program": "our DFT code", "known_error": "In our tests on 61 crystals, our DFT code and VASP agreed within 0.05 eV on a centre and 1 point on a share nine times in ten, but another choice of orbitals often changes a share by 10 to 60% of itself, and typically moves a centre by 0.1 eV, or by 0.3 for an early metal's d and 0.7 for a metal's p."}, "notes": ["Our DFT code projects the states on free atoms' orbitals, made orthogonal by Löwdin's method, and our own script averages over energy, so counts and shares are approximate.", "A shell's centre is the mean energy of the middle 80% of its filled states, over all its element's atoms, and its marks are the means around their 10% and 90% points. Its count includes its share of the bonds, so a formally empty shell has one too.", "Energies are from the Fermi level, and states are counted down to −12 eV, or −17 for Nb 4d and Mo 4d. A shell may have gaps between its marks, so its centre is a mean and needn't be a level. Weight in a distant band can pull a mark far out, and the centre too.", "Densities of states are of both spins, and are converged to about 5%, except beside narrow peaks and in dips. Those at the Fermi level are averaged over about 0.1 eV, so beside a steep edge they take in its tail.", "The rest of the states lies in shells that aren't named, such as most elements' outer s, or in no orbital, as between the atoms. Most metals' empty p shells aren't projected on, so their neighbours' counts and shares take in part of that weight."], "values": {"filled_shells": {"Nb 4d": {"electrons_per_atom": 4.1, "centre_eV": -2.36, "lower_mark_eV": -4.2, "upper_mark_eV": -0.7}, "Mo 4d": {"electrons_per_atom": 5.3, "centre_eV": -2.14, "lower_mark_eV": -4.0, "upper_mark_eV": -0.7}, "Rh 4d": {"electrons_per_atom": 8.1, "centre_eV": -3.35, "lower_mark_eV": -4.4, "upper_mark_eV": -1.4}}, "states_at_the_fermi_level_per_eV_per_atom": 0.55, "mean_states_per_eV_per_atom_in_ranges_from_the_fermi_level": {"−1.5 to 0 eV": 1.09, "−0.3 to 0 eV": 0.6, "0 to 0.3 eV": 0.48, "0 to 1.5 eV": 0.63}, "shares_at_the_fermi_level_percent": {"Mo 4d": 46, "Nb 4d": 32, "Rh 4d": 6, "the rest": 16}, "states_at_the_fermi_level_per_eV_per_atom_of_its_element": {"Nb 4d": 0.35, "Mo 4d": 0.61, "Rh 4d": 0.41}}, "structure": {"cell": {"a": 4.539, "b": 6.414, "c": 13.634}, "sites": [["Nb", "4g", 0, 0.2464, 0], ["Nb", "8l", 0, 0.2517, 0.3324], ["Mo", "2b", 0, 0.5, 0.5], ["Mo", "4i", 0, 0, 0.1668], ["Mo", "4j", 0.5, 0, 0.3359], ["Rh", "2c", 0.5, 0.5, 0]], "relaxed_in": "r²SCAN", "starting_structure": "a calculated one from the Alexandria database"}, "ground_state": {"method": "r²SCAN", "program": "our DFT code", "energy_above_hull_meV_per_atom": 0, "magnetic_order": "none"}, "notes_on_the_results": {"notes": ["Within 1.5 eV of the Fermi level the density of states, per eV and atom and averaged over about 0.1 eV, is highest (1.58) at −1.00 eV. Within 1.5 eV of the Fermi level it is lowest (0.40) at +0.30 eV."]}, "run_times": {"this_property": ["Our DFT code, r²SCAN single point with density of states (12 atoms, 8×8×8 k-mesh, 15×15×15 k-mesh for the density of states): 60 s on 16 vCPUs (AMD EPYC)."]}}